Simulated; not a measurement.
{"formula": "Cr3C", "space_group": "Pnma", "property": "dilute substitutional solute", "of": {"solute": "Si"}, "method": {"name": "r²SCAN supercell, relaxed in a fixed cell and corrected for its strain", "program": "dft", "known_error": "In pure non-magnetic metals, plain r²SCAN missed 22 measured heats of solution by 0.13 eV on average and up to 0.5, 32 changes of volume by 0.6 Å³ and up to 3.8, with transition metals' the worst, and 18 bindings with a vacancy by 0.07 eV and up to 0.2, and all three heats at saturation were 0.3 to 0.7 eV too high; no compound was checked; no magnet was checked in this functional."}, "notes": ["One atom of Si took the place of one of Cr or C in a ferrimagnetic supercell of 96 atoms that repeats every 9.5 Å, and the atoms were relaxed in the fixed cell. Each of three unlike sites was calculated.", "An element's sites are numbered in the order in which the structure lists them.", "The remaining notes are on the crystal's structure and ground state.", "r²SCAN puts the magnetic metals Cr, Fe and Co too low in energy beside many of their compounds, so one that has been made can seem unstable, most of all where that element is among its competing phases.", "r²SCAN can give a metal moments that are too large, or that the real one lacks, and can choose the wrong order."], "structure": {"cell": {"a": 5.195, "b": 6.581, "c": 4.56}, "sites": [["Cr", "4c", 0.0272, 0.25, 0.1538], ["Cr", "8d", 0.1764, 0.0571, 0.6594], ["C", "4c", 0.3744, 0.25, 0.9326]], "relaxed_in": "r²SCAN", "starting_structure": "a calculated one from the Materials Project"}, "values": {"replaces": "Cr", "site": ["Cr", "4c", 0.0272, 0.25, 0.1538], "heat_of_solution_from_its_element_eV": 0.19, "chemical_potential_of_the_replaced_atom_for_that_heat_from_its_element_eV": 0.0, "heat_of_solution_at_saturation_eV": 0.83, "change_of_volume_Å3_per_solute_atom": -0.3}, "ground_state": {"method": "r²SCAN", "program": "dft", "energy_above_hull_meV_per_atom": 113, "magnetic_order": "ferrimagnetic"}, "notes_on_the_results": {"notes": ["Its heat of solution on Cr1 is 0.19 eV, counted from Si (space group Fd-3m). By these energies the host lies above a mixture of other phases, and so can't grow in equilibrium. The conditions that those would set stand in for its growth, with a chemical potential, counted from the element at 0 K, of 0.00 eV for Cr. The heat would be 0.33 eV on Cr2 and 1.38 eV on C. At saturation the heat on Cr1 is 0.83 eV, with chemical potentials, counted from the elements at 0 K, of −0.64 eV for Si and 0.00 eV for Cr, in equilibrium with elemental Cr and solid Cr₃Si from the Materials Project. The higher the heat at saturation, the less dissolves. The host lies 113 meV per atom above its competing phases of other formulas, and is taken as level with them for the chemical potentials, which is a convention: setting them by the host and some of those phases could move a heat by many times that much.", "With the Si on Cr1, relaxing moves the nearest atoms: 2 C by 0.01 Å outwards on average; 2 Cr by under 0.01 Å. The Si ends 0.07 Å off the site, and as nearest neighbours has 2 C at 2.04 to 2.07 Å and 2 Cr at 2.42 Å. By the cell's stress and the host's bulk modulus, each atom of Si would shrink the crystal by 0.3 Å³, or 3% of a mean atom's volume. The Si itself has next to no moment. The cell has a net moment of 0.93 μB.", "On Cr2 the Si would change the volume by +1.6 Å³, and has 3 C at 2.03 to 2.54 Å and 5 Cr at 2.43 to 2.52 Å. On C it would change the volume by +12.2 Å³, and has 9 Cr at 2.22 to 2.59 Å.", "No site between the atoms was calculated. Each cell was relaxed again after the Si had been pushed 0.3 Å off its place, so that no symmetry could hold it. That gained no more than 0.02 eV. A lower form may still have been missed. Zero-point motion and the entropy of vibrations are left out."]}, "run_times": {"this_property": ["Choice of a supercell: 2 s on 16 vCPUs (AMD EPYC).", "r²SCAN single point (16 atoms, 1,050 k-points, spin-polarised): 3.1 min on 16 vCPUs (AMD EPYC).", "r²SCAN single point, 4 runs (spin-polarised): from 2.5 min (16 atoms, 1,050 k-points) to 15 min (96 atoms, 175 k-points) on 16 vCPUs (AMD EPYC), summing to 36 min.", "r²SCAN single point (96 atoms, 175 k-points, spin-polarised): 27 min on 32 vCPUs (Intel Xeon).", "r²SCAN relaxation in a fixed cell, 9 runs (96 atoms, 18 k-points, spin-polarised): from 2.7 min (4 steps) to 9.8 min (6 steps) on 16 vCPUs (AMD EPYC), summing to 48 min.", "Together these used 38 vCPU-hours.", "Its runs, timed or not, include those on the perfect crystal, but not any shared ones behind its elements' energies and its competing phases."]}}